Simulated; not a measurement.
{"formula": "MoOCl2", "space_group": "C2/m", "property": "relaxed structure and ground state", "method": {"name": "r²SCAN+rVV10", "program": "dft", "in_general": "The crystal is relaxed with density functional theory in a plane-wave PAW code, using r²SCAN+rVV10, with spin. That is r²SCAN, a meta-GGA functional, with the nonlocal rVV10 term for dispersion forces. DFT starts from a learned potential's guess (PET-MAD or PET-OMat) where that lies near the starting structure, and from the starting structure too where the guess goes far. A few collinear magnetic orders are tried wherever a moment survives, and the relaxation keeps the starting symmetry unless such an order lowers it. All this is at 0 K, for perfectly ordered crystals, without zero-point energy, spin–orbit coupling or a Hubbard U.", "caveats": ["The ground state's runs didn't search the filling of the open d or f shell, so a state of lower energy, perhaps with a gap, may have been missed."]}, "structure": {"cell": {"a": 12.844, "b": 3.756, "c": 6.517, "beta": 105.48}, "sites": [["Mo", "4i", -0.0004, 0, 0.2132], ["O", "4i", 0.4995, 0, 0.2183], ["Cl", "4i", 0.132, 0, 0.5686], ["Cl", "4i", 0.1566, 0, 0.0839]], "relaxed_in": "r²SCAN+rVV10", "starting_structure": "a calculated one from the Open Quantum Materials Database", "before_relaxation": {"space_group": "C2/m", "cell": {"a": 13.663, "b": 3.795, "c": 6.541, "beta": 105.26}, "sites": [["Mo", "4i", 0, 0, 0.2125], ["O", "4i", 0.4999, 0, 0.2186], ["Cl", "4i", 0.1245, 0, 0.5682], ["Cl", "4i", 0.1484, 0, 0.0819]]}}, "values": {"volume_Å3_per_atom": 18.94, "density_g_per_cm3": 4.01, "formation_energy_eV_per_atom": -1.57, "cohesive_energy_eV_per_atom": 4.44, "band_gap_eV": 0.0, "magnetic_order": "antiferromagnetic", "net_spin_moment_μB_per_formula_unit": 0.0, "largest_atomic_spin_moment_μB": 0.33}, "notes_on_the_results": {"notes": ["Relaxed MoOCl₂: space group C2/m, 8 atoms in the primitive cell, 18.94 Å³ per atom, 4.01 g/cm³", "Neighbours: Mo has 2 O at 1.88 Å (178° apart), 4 Cl (1 at 2.38, 1 at 2.39 and 2 at 2.48 Å) and 1 Mo at 2.78 Å [MoO₂Cl₄ octahedron, angles 82 to 109°]. O has 2 Mo at 1.88 Å (178° apart). Cl1 has 2 Mo at 2.48 Å (98° apart). Cl2 has 2 Mo at 2.38 and 2.39 Å (71° apart).", "The strongest bonds, judged by their lengths, form layers, and the shortest contact between those is Cl–Cl at 3.45 Å.", "Formation energy: −1.570 eV per atom, from bcc Mo (space group Im-3m), O₂ molecules and Cl₂ molecules.", "Magnetism: undecided, since the lowest states are too close to rank with confidence. The results here are for one of them, which is antiferromagnetic, with no net moment. Spins are opposed in all of the Mo–Mo pairs at 2.78 Å and in none at 3.74 Å. The spins form (001) layers 2.7 to 3.6 Å apart, two up and two down. The pairs that O bridges at over 140° are Mo–O–Mo at 3.76 Å (178°), all parallel. The moments within atomic spheres, whose radii are about 0.4 of each atom's shortest bond and so grow with it, are Mo ±0.33 μB.", "This is the lowest state found from 13 collinear starts. On the structure relaxed from parallel spins, rougher runs with fewer k-points give the states these energies in meV per Mo, by the share of Mo–Mo pairs that are opposed: all at 2.79 Å, all at 3.73 Å and none at 6.54 Å (0.2 μB on Mo), −3.9; this order (all at 2.79 Å, none at 3.73 Å and all at 6.54 Å), −1.1; parallel (0.2 μB on Mo), 0; no moments, +7.6. With each relaxed and with the full k-points, this state lies 3.8 meV per Mo below parallel spins. The order that is lowest in the list ends 1.7 meV per Mo above this one. The list leaves out further states, from +10.6 up.", "Band gap (r²SCAN+rVV10): none, so it is a metal. The density of states at the Fermi level, averaged over about 0.1 eV, is 0.28 per eV per atom."]}, "run_times": {"this_calculation": ["The learned potential PET-MAD, first guess at the structure, which DFT may not use (8 atoms): 11 s on 4 vCPUs (AMD EPYC).", "r²SCAN+rVV10 single point, 6 runs (8 atoms): from 10 s (135 k-points, light settings) to 52 s (72 k-points, spin-polarised) on 4 vCPUs (Intel Xeon), summing to 3.7 min.", "r²SCAN+rVV10 single point, 10 runs (16 atoms, 64 k-points, spin-polarised, light settings): 12 to 72 s each on 16 vCPUs, summing to 5.1 min.", "r²SCAN+rVV10 relaxation, 12 runs: from 21 s (8 atoms, 240 k-points, 8 steps) to 6.4 min (16 atoms, 320 k-points, spin-polarised, 6 steps) on 16 vCPUs, summing to 26 min.", "r²SCAN+rVV10 relaxation, 2 runs (spin-polarised, 5 steps): 3.4 min (16 atoms, 320 k-points) and 5.8 min (8 atoms, 600 k-points) on 32 vCPUs (AMD EPYC).", "r²SCAN+rVV10 relaxation, unconverged (8 atoms, 600 k-points, spin-polarised, 24 steps): 10 min on 16 vCPUs (AMD EPYC).", "r²SCAN+rVV10 relaxation, with its SCF unconverged, 2 runs (spin-polarised): 2.5 min (8 atoms, 600 k-points, 1 step) and 2.5 min (16 atoms, 320 k-points) on 16 vCPUs (AMD EPYC).", "r²SCAN+rVV10 single point with band energies (16 atoms, 320 k-points, bands at 236 k-points, spin-polarised): 97 s on 16 vCPUs (AMD EPYC).", "Together these used 18 vCPU-hours."]}}